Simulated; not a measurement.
{"fragment": "CO", "formula": "CO", "covered_by": "CO*, 12 in the cell, or 8.9 a nm²", "face": "Ru(10-15)", "about": "Part of a network of reactions for the thermal atomic layer deposition of Ru on itself. The slab was cut from the crystal at rev-vdW-DF2's lattice (a = 2.711, c = 4.276 Å), and is 7.2 Å thick, with its lowest 50% of atoms held. It has narrow (0001) terraces, between steps of both close-packed sorts. In rev-vdW-DF2's tests of this slab with Cl, CO and an adatom, a finer k-mesh than the energies' moved an energy of adsorption by up to 0.01 eV (0.6%), a wider cell (where the site was the same) by 0.01 eV (0.6%), and more held layers by 0.13 eV (7.0%), where the percentages are of those energies' mean size.", "method": "Plane-wave PAW DFT in our DFT code. rev-vdW-DF2 made the structures and vibrations, from starts that learned potentials proposed, and r²SCAN+rVV10, optB88-vdW and RPBE are single points on those structures. optB88-vdW is close kin to rev-vdW-DF2, so their agreement shows little. RPBE has no dispersion, so it binds large fragments too weakly, to the slab and to each other. A star marks what is adsorbed. Energies are electronic, with no zero-point energy unless they say so. PET-MAD ran with D3 dispersion. The slab is Ru80, with its lowest 40 atoms held, in a cell of 1.35 nm² by 22.5 Å, with a dipole correction. Its k-mesh is 2×2 shifted for structures and 3×3 for energies, which are extrapolated from a Gaussian smearing of 0.2 eV. Each energy had a search for lower electronic states. rev-vdW-DF2's also tested for a magnet, and the other methods have spin only where it found one. In a bond or a structure the slab's atoms are marked (s) and the layer's (l), and z is from the slab's highest atom under the layer alone. Atoms count as bonded within 1.22 times the sum of their covalent radii plus 0.1 Å, and hollows of different stacking aren't told apart. Wavenumbers are with the slab held still, so by the reduced mass the stretch of a bond to one of its atoms is too low, by up to about half where that atom is much the lighter. The layer is held still too, so the stretch of a heavy atom's bond to one of its light atoms can be several times too low. The layer's copies are spectators, and whatever the equation names is added to them. Every structure has that same count, which stay whole on the slab but are arranged anew, and its energy is taken against the layer alone, as its own search arranged it, which needn't be the lowest way. What is added can squeeze the spectators into the rest of a small cell, which can cost more than on a wide face at this coverage. Only a metal atom that is added, bare or in a complex, may bond to spectators, and not if one of its ligands is their like. Any other bond to one counts as another species, and so as another step. Whether such a layer would form, or last at a process's temperature, isn't tested here.", "the_layer_alone_in_rev-vdW-DF2": {"copies_by_their_bonds": {"C to 2 Ru": 8, "C to 1 Ru": 4}}, "known_errors": ["Against 9 binding energies of H, O and small molecules on Ru, Rh and Ir, derived from measurements, the mean absolute error was 0.33 eV (29% of the mean size) in rev-vdW-DF2, 0.49 (43%) in r²SCAN+rVV10, 0.33 (29%) in optB88-vdW and 0.29 (25%) in RPBE. In rev-vdW-DF2, all of them were too strong. RPBE's error is mostly that of NH₃ and two alkanes, which it binds too weakly or not at all. In rev-vdW-DF2, 7 differences between them of over 0.2 eV (0.61 on average) were 25% off, and 100% had the right sign. So rev-vdW-DF2 missed our pass mark (0.2 eV and 25%, with differences under 50% off and 85% right in sign). Trends between faces are barely tested. No measured case had a halogen, a precursor or a large ligand, or was on Mo or a compound.", "That check is of clean faces. Among spectators only two values were checked, water's binding among O on Ru and CO's barrier to burning among O on Rh (with 0.44 of a layer, against the measured 0.5), and the mean absolute error was 0.18 eV (20% of the mean size) in rev-vdW-DF2, 0.33 (37%) in r²SCAN+rVV10, 0.18 (21%) in optB88-vdW and 0.27 (30%) in RPBE. These are too few for a pass.", "A lower arrangement may exist. A fragment that is no step's reactant has seldom had such a start.", "Of 161 random states and tops on covered faces, a search twice as long from another seed found one lower by over 0.1 eV for 29 (18%), by 1.12 eV at most, and only a higher one for 25. It found one for 1 of the 2 that had none.", "In 14 random cases with no spin in the narrower cells, VASP's r²SCAN+rVV10 gave the saddles' heights over their two ends within 0.008 eV of this program's on average (1.0% of their mean size), and 0.04 eV at worst."], "search": "The learned potential PET-MAD relaxed 56 starts, and then 32 changes to the lowest. Another learned potential relaxed the lowest again. DFT relaxed 7 of the proposed structures. The given state is from one that was taken from the path of a step.", "reaction": "CO(g) → CO*", "its_energy_eV": {"covered": {"rev-vdW-DF2": -1.76, "r²SCAN+rVV10": -2.04, "optB88-vdW": -1.5, "RPBE": -0.55, "range": "1.49 eV, 102% of their mean size (0.54 eV without RPBE)", "signs": "agree"}, "clean": {"rev-vdW-DF2": -2.17, "r²SCAN+rVV10": -2.4, "optB88-vdW": -2.03, "RPBE": -1.42}}, "rise_from_the_clean_face_eV": {"rev-vdW-DF2": 0.41, "r²SCAN+rVV10": 0.36, "optB88-vdW": 0.53, "RPBE": 0.87, "range": "0.51 eV, 94% of their mean size (0.17 eV without RPBE)", "signs": "agree"}, "in_rev-vdW-DF2": {"bonded": "C to 3 Ru; O to 2 Ru", "bonded_on_the_clean_face": "C to 3 Ru; O to 2 Ru", "bonds_to_the_slab_Å": {"C1–Ru(s)": [2.06, 2.06, 2.06], "O2–Ru(s)": [2.27, 2.31]}, "own_bonds_Å": {"C1–O2": 1.29}, "bader_charge_e": -0.74, "bader_charges_e": {"C1": 0.29, "O2": -1.03}, "work_function_eV": {"the_layer_alone": 6.73, "with_it": 6.63}, "wavenumbers_cm-1": "222 245 363 412 459 1203", "to_the_nearest_spectators_Å": ["O2–C(l) 3.25", "C1–C(l) 3.26", "O2–C(l) 3.32"], "structure_Å": "C1 0.00 0.00 -0.11; O2 0.86 0.10 0.85; Ru(s) 0.05 1.41 -1.61; Ru(s) 0.35 -1.37 -1.61; Ru(s) -1.95 -0.21 -0.74; Ru(s) 2.25 1.59 -0.14; Ru(s) 2.55 -1.10 -0.15; C(l) 2.34 -2.72 1.49; C(l) -1.75 2.50 1.03; C(l) 1.65 3.26 1.53"}, "run_times": ["a search for a fragment's layers with the learned potential PET-MAD (136 atoms): 5,752 s on 16 vCPUs (AMD EPYC).", "anneals by molecular dynamics, and relaxations with a learned potential, and not DFT (104 atoms): 30 s on one shared H100.", "relaxations with a learned potential, and not DFT, 2 runs (104 to 106 atoms): 2 to 5 s each on one shared H100.", "rev-vdW-DF2 relaxation of a slab in our DFT code, 12 runs (104 to 106 atoms): 134 to 638 s each on 16 vCPUs (AMD EPYC, Intel Xeon).", "rev-vdW-DF2 single point on a slab in our DFT code, with a search for lower electronic states, 5 runs (104 to 106 atoms): 49 to 709 s each on 16 vCPUs (AMD EPYC, Intel Xeon).", "a search for a fragment's poses with the learned potential PET-MAD (82 atoms): 158 s on 16 vCPUs (AMD EPYC).", "a search for a fragment's poses among spectators with the learned potential PET-MAD (106 atoms): 349 s on 16 vCPUs (AMD EPYC).", "r²SCAN+rVV10 single point on a slab in our DFT code, with a search for lower electronic states, 2 runs (104 to 106 atoms): 212 to 413 s each on 16 vCPUs (AMD EPYC, Intel Xeon).", "optB88-vdW single point on a slab in our DFT code, with a search for lower electronic states, 2 runs (104 to 106 atoms): 83 to 87 s each on 16 vCPUs (AMD EPYC, Intel Xeon).", "RPBE single point on a slab in our DFT code, with a search for lower electronic states, 2 runs (104 to 106 atoms): 60 to 157 s each on 16 vCPUs (AMD EPYC, Intel Xeon).", "rev-vdW-DF2 force constants of an adsorbate by finite differences in our DFT code (106 atoms): 387 s on 16 vCPUs (Intel Xeon)."]}